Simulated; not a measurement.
{"formula": "Y2O3", "space_group": "Ia-3", "property": "point defect", "of": {"defect": "K on Y's site", "site": ["Y", "8a", 0, 0, 0]}, "method": {"name": "r²SCAN supercell at one k-point, searched from several starting structures in PBEsol, relaxed in VASP, given its energies by single points in our DFT code, corrected for its size, and set against HSE06's band edges, with VASP's changes of energy in a larger supercell of 160 atoms", "program": "VASP 6.6.1 for the supercells' structures, with our DFT code for their energies, our DFT code for the band edges and the permittivity, and pydefect 0.10.1 for the correction", "known_error": "This sort of defect wasn't checked systematically, but donors' levels deeper than 0.1 eV were 0.4 eV from measured ones on average, and anion vacancies' 0.6 eV, and localised holes were up to 0.8 eV too deep; formation energies were 0.5 eV off for Schottky and Frenkel pairs, nearly all in halides, and a like calculation of neutral oxygen vacancies was 0.8 eV off; those tests had no larger supercell. All those tests but the oxygen vacancies' had VASP's energies for the supercells, and not our DFT code's. The cells weren't relaxed again in our DFT code, which would usually change the energies only slightly. A capture's relaxation and emission peak are more sensitive to that."}, "notes": ["Only the nearest neighbours are listed, so longer bonds may be left out. An element's sites are numbered in the order in which the structure lists them. HSE06 often makes so wide a gap too narrow, by a few tenths of an eV or, in the widest, by over 2 eV, so levels may lie further from one edge or both than is given, and one just inside the true gap may be missed. The edges' error also passes into the formation energies of charged states, and of those with a shallow or localised carrier.", "The remaining notes are on the crystal's structure and ground state.", "The gap in r²SCAN is typically 20 to 30% too narrow, by our tests."], "caution": "Some of these results are doubtful; see the notes after them.", "structure": {"cell": {"a": 10.61}, "sites": [["Y", "8a", 0, 0, 0], ["Y", "24d", 0.2826, 0, 0.25], ["O", "48e", 0.0983, 0.1408, 0.6299]], "relaxed_in": "r²SCAN", "starting_structure": "a measured one from the Crystallography Open Database"}, "values": {"host_band_gap_eV": 5.65, "stable_charges": [0, -1, -2], "further_charges_may_be_stable": true, "transition_levels": [{"charges": "0/-1", "above_valence_band_eV": null, "below_conduction_band_eV": null}, {"charges": "-1/-2", "above_valence_band_eV": 1.49, "below_conduction_band_eV": 4.16, "kind": "hole localised at the defect"}], "formation_energy_with_fermi_level_at_valence_band_top_eV": {"0": null, "-1": 4.9, "-2": 6.39}, "formation_energy_with_fermi_level_in_mid_gap_eV": 0.74, "growth_for_these_energies": {"favours_the_defect": "most", "chemical_potentials_from_elements_at_0_K_eV": {"K": -1.83, "Y": -8.03}, "in_equilibrium_with": ["O₂ gas at 1000 K and 1 bar", "solid KYO₂ from the Materials Project"]}, "unpaired_electrons": {"-1": 1, "-2": 0}, "capture_of_a_carrier": {"charge_before": -1, "captures": "electron", "zero_phonon_line_eV": 4.16, "relaxation_energy_eV": 1.14, "mean_phonon_energy_meV": 50, "huang_rhys_factor": 22.9, "classical_barrier_to_nonradiative_capture_eV": 1.99, "emission_peak_if_radiative_eV": 3.02, "emission_width_at_300_K_eV": 0.65}}, "ground_state": {"method": "r²SCAN", "program": "our DFT code", "energy_above_hull_meV_per_atom": 0, "magnetic_order": "none"}, "notes_on_the_results": {"notes": ["Charges from +2 to −2 were calculated, in a supercell of 80 atoms whose images lie 10.6 Å apart. There, at one mean-value k-point, away from Γ, VASP relaxed 83 defect structures with PBEsol, and then, with r²SCAN, the best at each charge that the defect held. A relaxation stops, often at its first step in the second functional, once it is predicted to gain under 4 meV more in the first or 8 meV in the second, and that gain is counted. One that runs out of steps may have up to 50 meV left. The size correction (after Kumagai and Oba) uses a static permittivity of 12.8. Each of two sites of Y had its own search through the charges. The numbers here are for the site Y1, on which the defect costs least in PBEsol at a charge of −2.", "Aligned by the mean electrostatic potential, HSE06's valence-band top lies 0.74 eV below r²SCAN's, and its conduction-band bottom 0.24 eV above r²SCAN's, whose gap is 4.67 eV with the supercell's settings. Unless it is said below, a deep level stays put while those edges move, so its depth changes by that edge's shift.", "The formation energies and levels are from single points in our DFT code with r²SCAN, at the same k-point, on the structures that VASP relaxed: the perfect cell's and the defect's at charges of +2, +1, 0, −1 and −2, and also as the trapped hole distorts it. The elements' energies are our DFT code's too, as the chemical potentials are. The structures, the spins, the orbitals that decide which states count, the band masses, the changes in the larger supercell and the relaxation that follows a capture are VASP's. So are r²SCAN's own gap and band edges above, and the energy by which the perfect crystal traps a carrier, which therefore compares only roughly with the energies here. Any other structure's energy is VASP's, plus the two codes' difference at the nearest of those charges.", "With r²SCAN, VASP also relaxed the states that are stable or nearly so in a larger supercell, of 160 atoms whose images lie 15.0 Å apart, and corrected them likewise. That changed their energies by +0.01 eV at −1, 0.00 eV at −1 with the hole trapped and −0.04 eV at −2. The results include those changes, while the structures, the relaxation that follows a capture and any other state's energy are the first cell's. Counting from the valence-band top, the first cell alone gave (0/−1) not settled; (−1/−2) at 1.52 eV.", "The level (0/−1) isn't given: a further hole may well be held like the one before it, but this method can't show how deeply. At the level (−1/−2) the hole is localised on a single O (one with 1 K and 3 Y neighbours). Its energy is taken from the orbital that it empties, in the distorted cell with that orbital filled, since r²SCAN would spread it out, and moves with the valence-band top from r²SCAN to HSE06. It isn't known whether the defect can turn positive.", "At a charge of −2, it has 6 O at 2.60 Å, where Y had 6 O at 2.28 Å. At a charge of −1 the defect has the localised hole. 62% of its orbital is on one O, with 16% on another O nearby. The first O's 3 bonds to Y, of 2.16 to 2.28 Å, lengthen by between 0.07 and 0.14 Å, and its bond to K, of 2.60 Å, lengthens by 0.04 Å.", "At a charge of 0 it or the atoms near it can rearrange, but the best such structure that was found misses being stable by 0.25 eV where it comes nearest: it has 6 O at 2.49 to 2.73 Å, where Y had 6 O at 2.28 Å, and lies 0.6 Å off the site, and one O atom has moved 1.5 Å off its site, and two O have formed a bond of 1.50 Å.", "At a charge of −1 the defect can capture an electron from the conduction-band bottom, which frees 4.16 eV. The atoms then move, by 2.5 amu^½ Å in mass-weighted distance, and give 1.14 eV to phonons, so the emission peaks at 3.02 eV. Of that relaxation, 0.33 eV is the correction for the cell's size, mostly for the ions' polarisation beyond it. The motion and its forces are only those within the cell. By the forces that set off that motion, the phonons' mean energy is 50 meV, and so the Huang–Rhys factor is 23. That makes the band 0.56 eV wide at half its height in the cold, and 0.65 eV at 300 K. The two states' parabolas cross 2.0 eV up, which is the classical barrier to capture without light. Any error in HSE06's gap passes into these energies. Stiff modes rule the phonons' mean energy, so the Huang–Rhys factor is a lower bound. The electron is taken from its band's edge, though by this method it first traps itself in this crystal, by perhaps 0.41 eV, which would lower the zero-phonon line by as much. In our tests in GaN, this method's emission peaks were 0.15 to 0.9 eV too low.", "The levels on the other site are only for information, and are from r²SCAN's energies in the first supercell, counted from HSE06's valence-band top. On Y2 it costs 0.24 eV more in mid-gap, and has (+2/−1) unsettled at 0.63 eV; (−1/−2) at 1.59 eV. So a lower state on another site may have been missed.", "These further numbers aren't settled. A state at a charge of +1 isn't counted, since this method can't put a further, loosely held hole on the same footing as the trapped first one. If it is counted, then by r²SCAN's own states, at +2, +1, 0, −1 and −2, without the trapped one, the metastable (0/−1) lies 0.20 eV above the valence-band top, and (+1/−1) lies 0.75 eV above the valence-band top.", "By this method a hole also traps itself in the perfect crystal, by 0.51 eV, so no more than the rest of its depth binds it to the defect.", "These numbers aren't settled, and are only for information. With the Fermi level at the valence-band top, the formation energy came out at 4.71 eV or less at a charge of 0. A bound isn't a run's energy, but that of the next charge with a weakly bound carrier added.", "O₂ is taken as no richer than at 1000 K and 1 bar, and all else is at 0 K. With the Fermi level less than 2.46 eV below the conduction-band bottom its energy is below zero, so it would form until it had pushed the Fermi level back.", "The remaining notes are on the crystal's structure and ground state.", "Only estimates put some other structures of this formula higher, so one may still be lower. They rest partly on a stored DFT result in ABINIT's r²SCAN, shifted by a fit to the scale of our DFT code's r²SCAN, and partly on structures that a learned potential relaxed, and DFT didn't."]}, "run_times": {"this_property": ["Our DFT code, r²SCAN single point, 8 runs: from 10 s (80 atoms, 1 k-point) to 61 s (80 atoms, 1 k-point, spin-polarised, charged cell) on 4 vCPUs (Intel Xeon), summing to 4.1 min.", "Our DFT code, HSE06 single point with band energies (40 atoms, 2×2×2 k-mesh, bands at 2 k-points): 1.7 min on 16 vCPUs (AMD EPYC).", "Our DFT code, r²SCAN single point with band energies, 2 runs (40 atoms, 32 k-points): 79 s (bands at 4 k-points) and 3.6 min (bands at 12 k-points) on 4 vCPUs.", "Our DFT code, r²SCAN DFPT Γ-point phonons, permittivity and Born charges with their ground state (40 atoms, 3×3×3 k-mesh, further k-points of its own for the field's response): 6 s on one H100 GPU.", "pydefect, finite-size charge corrections, 88 runs: 2 to 7 s each on 4 vCPUs, summing to 3.6 min.", "Its runs, timed or not, include those on the perfect crystal, and any on an element, but not those behind its hull of competing phases."]}}